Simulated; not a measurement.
{"formula": "C8H8S4", "space_group": "P2_1/c", "property": "relaxed structure and formation energy", "method": {"name": "r²SCAN+rVV10", "program": "dft", "known_error": "On molecular and organic crystals with hydrogen in our tests, none with a Hubbard U, it put 14 formation energies 0.1 eV per atom below their measured enthalpies, and made volumes 5% too small, on average. Its competing phases and elements may have used any of our builds. Put on one zero, their energies agreed within 0.13 meV per atom in nine of ten, but about one magnetic run in fifty ended in another state."}, "notes": ["The hull is built from a list of measured and predicted phases of these elements, in the same method. Most of those were relaxed by a learned potential and then loosely by DFT, which in a few left the potential's cell as it was.", "The formation energy leaves out zero-point energy, which matters with so much hydrogen.", "The cohesive energy is relative to free atoms, and not to free molecules.", "An organic compound can lie far above the hull and still keep, since its bonds change only over high barriers.", "The groups are judged by their atoms' distances, and leave out bonds to metals.", "A label such as C1 counts that element's sites, in the structure's order.", "The formation energy is relative to graphite, H₂ molecules and orthorhombic S₈.", "Our list of phases has no other structure of this formula, so none was compared.", "In a crystal of molecules, the gap in r²SCAN+rVV10 was typically 35 to 45% narrower than by G₀W₀ in our tests."], "structure": {"cell": {"a": 9.198, "b": 10.12, "c": 10.291, "beta": 101.59}, "sites": [["C", "4e", 0.0221, 0.1258, 0.3775], ["C", "4e", 0.0896, 0.6983, 0.085], ["C", "4e", 0.1555, 0.1873, 0.0258], ["C", "4e", 0.2289, 0.5305, 0.1987], ["C", "4e", 0.2343, 0.6451, 0.1282], ["C", "4e", 0.3544, 0.0559, 0.7611], ["C", "4e", 0.369, 0.7056, 0.0911], ["C", "4e", 0.3797, 0.6723, 0.9481], ["H", "4e", 0.2783, 0.7002, 0.8783], ["H", "4e", 0.335, 0.1591, 0.7311], ["H", "4e", 0.3631, 0.6869, 0.6019], ["H", "4e", 0.3733, 0.052, 0.8696], ["H", "4e", 0.3961, 0.5662, 0.9371], ["H", "4e", 0.4558, 0.024, 0.731], ["H", "4e", 0.4693, 0.6735, 0.1598], ["H", "4e", 0.4719, 0.7252, 0.9193], ["S", "4e", 0.0331, 0.6672, 0.4847], ["S", "4e", 0.0482, 0.0122, 0.7098], ["S", "4e", 0.2005, 0.1819, 0.4313], ["S", "4e", 0.2828, 0.0886, 0.1132]], "relaxed_in": "r²SCAN+rVV10", "before_relaxation": {"source": "a measured one from the Crystallography Open Database", "space_group": "P2_1/c", "cell": {"a": 9.604, "b": 10.242, "c": 10.597, "beta": 102.97}, "sites": [["C", "4e", 0.0138, 0.1251, 0.3784], ["C", "4e", 0.09, 0.6972, 0.0855], ["C", "4e", 0.1502, 0.1944, 0.0252], ["C", "4e", 0.23, 0.5375, 0.2024], ["C", "4e", 0.2315, 0.6488, 0.1315], ["C", "4e", 0.3532, 0.0457, 0.7681], ["C", "4e", 0.3614, 0.7108, 0.0997], ["C", "4e", 0.375, 0.6804, 0.9624], ["H", "4e", 0.2896, 0.7074, 0.9021], ["H", "4e", 0.3321, 0.1357, 0.7468], ["H", "4e", 0.3562, 0.6953, 0.6099], ["H", "4e", 0.3694, 0.0342, 0.8602], ["H", "4e", 0.3884, 0.5882, 0.9538], ["H", "4e", 0.4374, 0.0204, 0.7395], ["H", "4e", 0.4461, 0.6798, 0.1603], ["H", "4e", 0.4556, 0.7264, 0.9446], ["S", "4e", 0.0304, 0.6703, 0.4859], ["S", "4e", 0.0576, 0.0083, 0.7121], ["S", "4e", 0.1883, 0.1755, 0.433], ["S", "4e", 0.2749, 0.1004, 0.1125]]}}, "values": {"formation_energy_eV_per_atom": 0.015, "energy_above_hull_meV_per_atom": 143, "cohesive_energy_eV_per_atom": 4.62, "band_gap_eV": 2.05, "gap_is_direct": true, "least_direct_gap_eV": 2.05, "density_g_per_cm3": 1.64, "volume_Å3_per_atom": 11.73, "magnetic_order": "none", "covalent_groups_of_non_metals_per_formula_unit": {"C8H8S4": 1}, "dimensions_of_bonding": 0, "is_polar": false, "nearest_neighbours_Å": {"C–H": 1.09, "C–C": 1.37, "C–S": 1.66}, "neighbours": {"C1": "1 C at 1.38 Å and 2 S at 1.72 Å", "C2 and C4": "2 C at 1.37 to 1.49 Å (114 to 128° apart) and 1 S at 1.72 to 1.74 Å", "C3": "3 S (1 at 1.66, 1 at 1.73 and 1 at 1.74 Å)", "C5": "3 C (1 at 1.37, 1 at 1.42 and 1 at 1.50 Å)", "C6 and C8": "3 H at 1.09 to 1.10 Å and 1 C at 1.49 to 1.53 Å", "C7": "2 H at 1.09 and 1.10 Å (106° apart) and 2 C at 1.50 and 1.53 Å (C–C–C 112°)", "H1, H2, H3, H4, H5, H6, H7 and H8": "1 C at 1.09 to 1.10 Å", "S1, S2 and S3": "2 C at 1.72 to 1.74 Å (92 to 97° apart)", "S4": "1 C at 1.66 Å"}, "lowest_mixture_of_other_formulas": [{"formula": "CH4", "space_group": "I-43m", "share_of_atoms": 0.5, "formation_energy_eV_per_atom": -0.258, "structure_is_from": "the Materials Project"}, {"formula": "C", "share_of_atoms": 0.3}, {"formula": "S", "share_of_atoms": 0.2}], "energy_above_that_mixture_meV_per_atom": 143}, "measured": ["Measured at an unlisted temperature: a = 9.604 Å, b = 10.242 Å, c = 10.597 Å and β = 102.97° (Higashino et al., Inorganic chemistry, 2015; COD 4344172). The relaxed volume is 7.6% smaller. In the measured cell, the relaxed fractional coordinates put every atom but H within 0.19 Å of its measured place, and every H within 0.34 Å. A measured place of H is often rough, above all where it was found with X-rays, which hardly see H and put it too near the atom that it is bonded to."], "notes_on_the_results": {"notes": ["DFT reaches this structure both by itself and after a learned potential has taken the relaxation's first steps. No distortion of lower symmetry was looked for, except any that an order of spins or orbitals brings, so the crystal may be unstable against one.", "Its volume ends 8% smaller than in the measured structure from which it began. The calculation leaves out thermal and zero-point expansion.", "The strongest bonds, judged by their lengths, form separate C₈H₈S₄ groups, and the shortest contact between those is H–H at 2.45 Å. Between atoms other than H it is S–S at 3.39 Å.", "No moments survive from a start with parallel spins.", "The band gap is direct, at Γ."]}, "run_times": {"relaxation_and_ground_state": ["The learned potential PET-MAD, first guess at the structure, which DFT may not use (80 atoms): 45 s on 4 vCPUs (AMD EPYC).", "r²SCAN+rVV10 single point, 2 runs (80 atoms, 12 k-points, spin-polarised): 36 to 37 s each on 16 vCPUs (Intel Xeon).", "r²SCAN+rVV10 relaxation, 4 runs (80 atoms): from 17 s (8 k-points, 10 steps) to 62 s (12 k-points, 11 steps) on 16 vCPUs, summing to 2.3 min.", "r²SCAN+rVV10 single point with band energies, 2 runs (80 atoms, 12 k-points): 8 s (bands at 5 k-points) and 30 s (bands at 49 k-points) on 16 vCPUs (Intel Xeon).", "Together these used 69 vCPU-minutes."]}}